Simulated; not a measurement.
{"formula": "Sc2Ti4Al3C3", "space_group": "C2/c", "property": "plasma frequency and Fermi velocity", "method": {"name": "r²SCAN", "program": "The DFT code and BoltzTraP2 26.3.1", "known_error": "In our tests on 28 metals, its plasma frequencies missed the measured ones by 13% in the median and were mostly too high, most of all in the magnets Fe and FeSn, at 1.7 and 2.6 times the measured."}, "notes": ["BoltzTraP2 interpolated the bands from 468 irreducible k-points. The sums over the Fermi surface are at 300 K, without spin–orbit coupling. The plasma frequency is Drude's, unscreened. All electrons are taken to have one mean free path λ, which isn't calculated. Correlations that make electrons heavier are left out."], "structure": {"cell": {"a": 9.422, "b": 5.443, "c": 14.157, "beta": 103.1}, "sites": [["Sc", "8f", 0.0458, 0.0812, 0.896], ["Ti", "8f", 0.1093, 0.409, 0.0781], ["Ti", "8f", 0.2274, 0.4197, 0.4219], ["Al", "4e", 0, 0.4345, 0.25], ["Al", "8f", 0.24, 0.155, 0.2504], ["C", "4c", 0.25, 0.25, 0], ["C", "8f", 0.0857, 0.2571, 0.5001]], "relaxed_in": "r²SCAN", "starting_structure": "a calculated one from the Open Quantum Materials Database"}, "values": {"plasma_frequency_eV": 2.67, "rms_fermi_velocity_1e5_m_per_s": 3.28, "resistivity_times_mean_free_path_1e-16_ohm_m2": 23.3, "lowest_plasma_frequency_eV": 1.59, "highest_plasma_frequency_eV": 3.16, "resistivity_times_mean_free_path_along_best_axis_1e-16_ohm_m2": 16.8, "resistivity_times_mean_free_path_along_worst_axis_1e-16_ohm_m2": 66.2}, "ground_state": {"method": "r²SCAN", "program": "dft", "energy_above_hull_meV_per_atom": 17, "magnetic_order": "none"}, "notes_on_the_results": {"notes": ["The plasma frequency is 3.16 eV at 6° from a, 2.99 along b and 1.59 at 6° from the normal to the ab plane, with a root mean square of 2.67. On their own k-mesh, these sums have 0.37 states per eV and atom at the Fermi level.", "The resistivity times λ is 16.8 × 10⁻¹⁶ Ω m² at 4° from a, 18.4 along b and 66.2 at 4° from the normal to the ab plane, with a harmonic mean of 23.3."]}, "run_times": {"this_property": ["r²SCAN single point with band energies, 5 runs (24 atoms, 147 k-points): from 23 s (bands at 64 k-points) to 52 s (bands at 468 k-points) on 16 vCPUs (AMD EPYC), summing to 2.8 min.", "BoltzTraP2, band interpolation and Boltzmann transport, 3 runs (24 atoms): from 2 s (7 bands, 64 irreducible k-points) to 4 s (8 bands, 468 irreducible k-points) on 4 vCPUs (Intel Xeon), summing to 9 s.", "Together these used 46 vCPU-minutes."]}}